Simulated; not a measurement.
{"fragment": "SiH2N(CH3)2", "formula": "SiC2H8N", "face": "CoSi₂(111)", "about": "Part of a network of reactions for the thermal atomic layer deposition of CoSi2 on itself. The slab was cut from the crystal at rev-vdW-DF2's lattice (a = 5.349 Å), and is 10.7 Å thick, with its lowest 50% of atoms held and Si outermost. In rev-vdW-DF2 it had the lowest surface energy of 18 endings of 9 low-index faces that aren't polar, each in its smallest cell, at chemical potentials midway between those of the film's equilibria with its two neighbouring solids. In rev-vdW-DF2's tests of this slab with Cl, CO and an adatom, a finer k-mesh than the energies' moved an energy of adsorption by up to 0.02 eV (1.6%), a wider cell (where the site was the same) by 0.01 eV (1.2%), and more held layers by 0.09 eV (7.5%), where the percentages are of those energies' mean size.", "method": "Plane-wave PAW DFT. rev-vdW-DF2 made the structures and vibrations, from starts that learned potentials proposed, and r²SCAN+rVV10, optB88-vdW and RPBE are single points on those structures. optB88-vdW is close kin to rev-vdW-DF2, so their agreement shows little, and RPBE has no dispersion, so it binds large fragments too weakly. A star marks what is adsorbed. Each fragment is alone in its cell on a clean face, where a film that grows is crowded and rough. Energies are electronic, with no zero-point energy unless they say so. The slab is Co36Si72, with its lowest 54 atoms held, in a cell of 1.12 nm² by 27.5 Å, with a dipole correction. Its k-mesh is 2×2 shifted for structures and 3×3 shifted for energies, which are extrapolated from a Gaussian smearing of 0.2 eV. Each energy had a search for lower electronic states. rev-vdW-DF2's also tested for a magnet, and the other methods have spin only where it found one. Free molecules and solids were relaxed in rev-vdW-DF2 too, in cells and meshes of their own, and each method has one cutoff for them and the slab. Atoms count as bonded within 1.22 times the sum of their covalent radii plus 0.1 Å, and hollows of different stacking aren't told apart. Wavenumbers are with the slab held still, so by the reduced mass the stretch of a bond to one of its atoms is too low, by up to about half where that atom is much the lighter.", "search": "The learned potential PET-MAD relaxed 112 starts, which were made by docking it at random sites. It then tried 64 changes to the lowest. Another learned potential relaxed 144 more starts. DFT relaxed 2 of the proposed structures.", "known_errors": ["Against 9 binding energies of H, O and small molecules on Ru, Rh and Ir, derived from measurements, the mean absolute error was 0.33 eV (29% of the mean size) in rev-vdW-DF2, 0.49 (43%) in r²SCAN+rVV10, 0.33 (29%) in optB88-vdW and 0.29 (25%) in RPBE. In rev-vdW-DF2, all of them were too strong. RPBE's error is mostly that of NH₃ and two alkanes, which it binds too weakly or not at all. In rev-vdW-DF2, 7 differences between them of over 0.2 eV (0.61 on average) were 25% off, and 100% had the right sign. So rev-vdW-DF2 missed our pass mark (0.2 eV and 25%, with differences under 50% off and 85% right in sign). Trends between faces are barely tested. No measured case had a halogen, a precursor or a large ligand, or was on Mo or a compound.", "A random 75 early fragments were searched again, about three times as hard and from another seed. In rev-vdW-DF2 that found a state over 0.1 eV lower (3% of a mean formation energy) in 6 of them, by at most 0.8 eV. The larger ones among them had had about 50 to 65 starts on PET-MAD, where later ones have 112."], "first_starts_that_became_something_else_on_PET-MAD": {"SiHN(CH3)2* + H*": 4}, "formation_energy_eV": {"reaction": "2 CH4(g) + NH3(g) + SiH4(g) → SiH2N(CH3)2* + 3.5 H2(g)", "rev-vdW-DF2": -0.14, "r²SCAN+rVV10": -0.18, "optB88-vdW": -0.1, "RPBE": 1.36, "range": "1.54 eV, 346% of their mean size (0.08 eV without RPBE)", "signs": "differ, but only by RPBE's"}, "in_rev-vdW-DF2": {"bonded": "N to 1 Si; Si to 1 Co and 2 Si", "bonds_to_the_slab_Å": {"N5–Si(s)": [1.97], "Si10–Co(s)": [2.28], "Si10–Si(s)": [2.67, 2.73]}, "own_bonds_Å": {"C1–N5": 1.48, "N5–C6": 1.48, "N5–Si10": 1.9, "Si10–H11": 1.5, "Si10–H12": 1.5}, "bader_charge_e": -0.13, "bader_charges_e": {"C1": 0.28, "N5": -1.5, "C6": 0.29, "Si10": 1.94}, "work_function_eV": {"clean": 5.15, "with_it": 4.27}, "d_band_centre_of_the_bonded_atoms_when_clean_eV": -1.26, "largest_move_of_a_slab_atom_Å": 0.2, "wavenumbers_cm-1": "64 97 110 195 220 240 271 281 312 344 450 479 530 693 794 882 910 1010 1076 1108 1145 1209 1385 1412 1421 1427 1440 1446 2080 2095 2924 2927 2994 3003 3015 3045", "structure_Å": "C1 0.00 0.00 2.62; H2 -0.28 0.91 2.07; H3 1.09 -0.13 2.55; H4 -0.30 0.12 3.68; N5 -0.70 -1.18 2.05; C6 -0.38 -2.38 2.85; H7 0.71 -2.56 2.83; H8 -0.71 -2.23 3.90; H9 -0.89 -3.26 2.43; Si10 -2.53 -0.79 1.76; H11 -2.83 0.26 2.78; H12 -3.11 -2.07 2.31; Si(s) -0.52 -1.39 0.11; Co(s) -2.52 -0.34 -0.48; Si(s) -4.49 -1.43 -0.04"}, "run_times": ["a search for a fragment's poses with the learned potential PET-MAD (120 atoms): 1,013 s on 16 vCPUs (AMD EPYC).", "relaxations with a learned potential, and not DFT (120 atoms): 18 s on one shared H100.", "rev-vdW-DF2 relaxation of a slab, 3 runs (108 to 120 atoms): 32 to 223 s each on 16 vCPUs (AMD EPYC).", "rev-vdW-DF2 single point on a slab, with a search for lower electronic states, 3 runs (108 to 120 atoms): 19 to 447 s each on 16 vCPUs (AMD EPYC).", "r²SCAN+rVV10 single point on a slab, with a search for lower electronic states, 2 runs (108 to 120 atoms): 115 to 208 s each on 16 vCPUs (AMD EPYC).", "optB88-vdW single point on a slab, with a search for lower electronic states, 2 runs (108 to 120 atoms): 45 to 83 s each on 16 vCPUs (AMD EPYC).", "RPBE single point on a slab, with a search for lower electronic states, 2 runs (108 to 120 atoms): 34 to 85 s each on 16 vCPUs (AMD EPYC, Intel Xeon).", "rev-vdW-DF2 force constants of an adsorbate by finite differences in the DFT code, 2 runs (120 atoms): 782 to 849 s each on 16 vCPUs (AMD EPYC)."]}